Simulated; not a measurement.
{"property": "binding of a point defect to a dislocation", "host": "CdTe", "host_structure": "zinc-blende", "dislocation": "30° Shockley partial", "burgers_vector": "1/6⟨112⟩, 2.68 Å long", "line": "⟨110⟩", "glide_plane": "{111}", "core": "Cd core", "form": "glide set, unreconstructed", "defect": "Cl in place of Te", "series": ["Substitutes for Te, and its vacancy, at the 30° Shockley partial (Cd core) in CdTe, by defect", "Cl in place of Te at the dislocations of CdTe, by dislocation"], "definition": "The defect's energy in the perfect crystal less that at its best place found at the core, each over the same cell without it, so that a positive value means attraction. The defect is defined by the atoms added and removed, and may take any shape. The main value has the Fermi level at the middle of each method's own gap, and on each side the charge that HSE06 makes stable there, among those found. The cores' own bands keep their filling.", "cell": "A periodic cell of 576 atoms, 18.5 Å long along the line, has two straight dislocations of opposite sign, joined by a ribbon of intrinsic stacking fault. Each lies 22 Å from the nearest other, and the cell was strained to cancel its mean stress, except along the line. The two cores are chemically unlike, and can carry opposite charges, which shifts each one's electrostatic potential. One dislocation takes the defect.", "method": "Plane-wave PAW DFT in our DFT code, at 0 K, with no vibrations or spin–orbit coupling. Every run has a cutoff of 330 eV (the middle of its fade, and below the program's default for many elements), with our DFT code's larger frozen core for Cd and Te, and Gaussian smearing of 0.01 eV. r²SCAN relaxed the structures, at its own lattice. The values in HSE06 and a dielectric-dependent r²SCAN hybrid (13.3% exact exchange, which is 1/ε∞ in r²SCAN) are single points on those. Each supercell's energy follows our DFT code's search for lower electronic states, magnetic ones included. The reference is a perfect supercell of 576 atoms with the same length along the line. Forces are under 0.02 eV/Å, at the k-point (¼, ¼, ¼). Charged cells have Kumagai and Oba's correction, with r²SCAN's static permittivity (a mean of 10.7), and the two cells are aligned by the potential at the atoms farthest from the cores. A charge counts only where our own test finds its carriers bound to the defect, and not spread through the cell or along a core. A carrier that only a hybrid's own relaxation would trap is missed.", "search": "At the core the learned potential PET-MAD made 57 relaxations, from unlike sites and from random leaps. At each charge of the main search another learned potential relaxed 37 starts. DFT relaxed 26 structures: the lowest of those and some sites picked for their strain or bonding, and at other charges its own lowest and some with a bond opened, and some for their likeness to the crystal's best. The perfect crystal was searched likewise, with 9 in DFT.", "known_errors": "This kind of calculation missed its small check against measurements. In Si, r²SCAN binds neutral O 44% and neutral B 90% more strongly than measured, and neutral Au 53% more weakly, though measurements average over sites. A weaker check of sites, mostly against images of nitride alloys, passed with 9 of 10: in eight cases in GaN, AlN and diamond (four from one experiment) r²SCAN puts the solute on the observed side of the core, as its size alone would, and in GaN it picks the dislocation that gathers more Al, but not the one that gathers more Mg. Binding energies in other hosts, and the charge levels, are unchecked. In 15 repeats, a cell with 1.8 times the atoms changed r²SCAN's binding by 0.025 eV (3%) on average, and by up to 0.08 eV (20%) for a charged dopant in GaAs. In 5, a longer line changed it by 0.016 eV (1%) on average. In 29 random cases, two searches from different seeds, one twice as wide and neither with exchanges of atoms, gave main values within 0.05 eV in 25. For a vacancy and an interstitial in SiC they differed by 0.6 and 0.7 eV (19 and 66%). In 6 cases the energy at some charge differed by over 0.1 eV, so the other charges and the levels are less sure. On 67 bindings in 14 semiconductors, r²SCAN in VASP differed by 0.024 eV (2%) on average, and at most by 0.18 eV (43%), for Cu in InP. That leaves out five in which VASP ended in another spin state, and those in which it gave no value. In 58 tests of r²SCAN, PBEsol and RPBE on small cells, these settings gave forces within 0.5% of those at 600 eV with the default cores.", "doubts": ["A charged defect's binding here includes the electrostatic potential of a charged line, which depends on the distance to the other core, and in a real crystal on its screening.", "Some of these results are doubtful; see the notes after them."], "charge": {"at_the_core": 1, "in_the_perfect_crystal": 1}, "binding_energy_eV": {"r²SCAN": -0.12, "HSE06": -0.1, "dielectric-dependent r²SCAN hybrid": -0.11}, "agreement": "All find repulsion. They span 0.02 eV, or 18% of their mean size.", "by_charge": {"+1": {"r²SCAN at the core": "3 Cd at 2.68–2.81 Å, 0.0 μB", "r²SCAN in the perfect crystal": "4 Cd at 2.91–2.92 Å, 0.0 μB", "binding_eV": {"r²SCAN": -0.12, "HSE06": -0.1}}, "0": {"r²SCAN at the core": "4 Cd at 2.80–2.99 Å, 1.0 μB", "r²SCAN in the perfect crystal": "leaves electrons in a band"}, "−1": {"r²SCAN at the core": "4 Cd at 2.73–3.04 Å, 0.0 μB", "r²SCAN in the perfect crystal": "leaves electrons in a band"}, "−3": {"r²SCAN at the core": "leaves electrons in a band", "r²SCAN in the perfect crystal": "not calculated"}}, "charge_levels": {"about": "Transitions between the charges that count, in eV above the perfect crystal's valence edge, so with no shallow, hydrogen-like ones. HSE06 has only the charges that r²SCAN makes stable, or nearly so, in or near its gap, at the core or in the crystal. The core's are given only within the window in which the clean core stays neutral, as judged by the clean array's bands and by opening or forming a bond to trap two carriers, with like trials of one.", "r²SCAN": {"crystal's_gap": 1.17, "in_the_perfect_crystal": "none found", "window": [0.36, 1.12], "at_the_core": {"+1/−1": 0.74}, "binding_eV_with_the_Fermi_level_at_the_window's_ends": [-0.12, 0.65]}, "HSE06": {"crystal's_gap": 1.52, "in_the_perfect_crystal": "none found", "window": [0.38, 1.46], "at_the_core": {"+1/−1": 1.07}, "binding_eV_with_the_Fermi_level_at_the_window's_ends": [-0.1, 0.68]}}, "by_place": {"about": "r²SCAN's binding at each unlike place that it relaxed, with the charge +1 there and in the perfect crystal.", "columns": ["x from the core's middle (Å)", "y", "the clean site's volume (% over the crystal's)", "nearest atoms", "binding (eV)"], "rows": [[-10.7, 10.2, 0.0, "4 Cd at 2.88–2.95 Å", 0.01, "between the dislocations"], [-6.1, -1.3, -0.1, "3 Cd at 2.68–2.81 Å", -0.12], [6.2, -1.2, 0.4, "3 Cd at 2.68–2.80 Å", -0.13], [-6.3, -0.9, -0.1, "3 Cd at 2.69–2.92 Å", -0.17], [0.1, 2.7, -1.3, "3 Cd at 2.60–2.84 Å", -0.24], [2.0, -1.2, 3.3, "3 Cd at 2.56–2.90 Å", -0.37], [2.4, -0.8, 3.3, "2 Cd at 2.54–2.76 Å", -0.38]]}, "structures_in_r²SCAN": {"about": "Of the main states. Atoms are given in Å from the guest, with z along the line, and at the core y normal to {111}. The crystal's nearest neighbours are 2.84 Å apart. A Löwdin charge depends on its basis, and suits only a comparison of the two places.", "clean_core": {"period_ang": 4.64, "in_9.27_ang_of_line": {"rings_of_3_4_5_or_7_atoms": {}, "atoms_without_their_four_usual_neighbours": {"Cd bonded to 3 Te": 2}}, "shortest_and_longest_bonds_ang": {"Cd–Te": [2.75, 2.91]}, "least_and_greatest_bond_angle_deg": [93, 125]}, "at_the_core": {"ang_from_the_core's_middle": 6.3, "side": "away from the extra half-plane (stretched)", "clean_site's_Voronoi_volume_percent_over_the_crystal's": -0.1, "clean_site's_neighbours": {"Cd": 4}, "electron's_potential_energy_at_the_clean_site_over_the_far_atoms'_eV": -0.2, "nearest_atoms": "3 Cd at 2.68–2.81 Å", "ang_off_its_site": 0.4, "host_atoms_that_moved_over_0.3_bonds": 0, "Lowdin_charge_e": -0.69, "moment_added_to_the_cell_muB": 0.0, "charge_correction_eV": 0.06, "atoms": ["Cl 0.00 0.00 0.00", "Cd 2.43 1.11 -0.27", "Cd 0.06 -2.79 0.01", "Cd -1.55 1.08 2.07", "Cd -1.87 1.33 -3.19", "Te 3.78 0.10 2.03", "Te -0.17 0.10 4.33", "Te -2.63 -3.57 -0.11", "Te 2.12 3.88 -0.63", "Te 1.40 -3.58 -2.34", "Te 3.72 0.10 -2.61", "Te 1.44 -3.65 2.32", "Te -1.75 3.87 1.73", "Te -4.18 0.12 1.96", "Te -0.19 0.10 -5.01", "Te -4.27 0.12 -2.63"]}, "in_the_perfect_crystal": {"nearest_atoms": "4 Cd at 2.91–2.92 Å", "ang_off_its_site": 0.0, "host_atoms_that_moved_over_0.3_bonds": 0, "Lowdin_charge_e": -0.69, "moment_added_to_the_cell_muB": 0.0, "charge_correction_eV": 0.06, "atoms": ["Cl 0.00 0.00 0.00", "Cd 2.74 0.97 0.00", "Cd 0.00 -2.91 0.00", "Cd -1.38 0.97 -2.39", "Cd -1.37 0.97 2.39", "Te 3.97 -0.02 -2.32", "Te 1.34 -3.74 -2.32", "Te 2.63 3.77 0.00", "Te -1.32 3.77 -2.28", "Te 3.97 -0.02 2.32", "Te -1.31 3.77 2.28", "Te -4.00 -0.02 -2.28", "Te 1.34 -3.74 2.32", "Te -4.00 -0.02 2.28", "Te -2.68 -3.74 0.00", "Te 0.02 -0.02 -4.61", "Te 0.02 -0.02 4.61"]}}, "notes_on_the_results": {"doubts": ["The defect is hardly bound or is repelled, so the value is only that of the best place tried, 6 Å from the core's middle, and would tend to zero farther out."]}, "run_times": ["r²SCAN relaxation of the host alone in the dipole's cell, with a search for lower electronic states, in our DFT code (576 atoms): 81 s on one H200.", "a search of a defect's sites and shapes, with the learned potential PET-MAD, 2 runs (576 atoms): 186 to 202 s each on 16 vCPUs (AMD EPYC).", "r²SCAN relaxation of the defect in the dipole's cell, with a search for lower electronic states, in our DFT code, 26 runs (576 atoms): 72 to 322 s each on one H100.", "relaxations with a learned potential, and not DFT, 7 runs (576 atoms): 5 to 11 s each on one shared H100.", "r²SCAN relaxation of the host after the guest has left, in the dipole's cell, with a search for lower electronic states, in our DFT code, 2 runs (576 atoms): 81 to 96 s each on one H100.", "HSE06 single point of the defect in the dipole's cell, with a search for lower electronic states, in our DFT code, 4 runs (576 atoms): 178 to 182 s each on one H100.", "HSE06 single point of the host alone in the dipole's cell, with a search for lower electronic states, in our DFT code (576 atoms): 143 s on one H200.", "r²SCAN relaxation of carriers that the clean core traps, in the dipole's cell, with a search for lower electronic states, in our DFT code, 2 runs (576 atoms): 77 to 381 s each on one H200.", "r²SCAN relaxation of carriers that the clean core traps, in the dipole's cell, with a search for lower electronic states, in our DFT code, 4 runs (576 atoms): 81 to 231 s each on one H100.", "dielectric-dependent r²SCAN hybrid single point of the defect in the dipole's cell, with a search for lower electronic states, in our DFT code, 2 runs (576 atoms): 247 to 248 s each on one H100.", "dielectric-dependent r²SCAN hybrid single point of the host alone in the dipole's cell, with a search for lower electronic states, in our DFT code (576 atoms): 204 s on one H200.", "r²SCAN relaxation of the host alone in the perfect supercell, with a search for lower electronic states, in our DFT code (576 atoms): 61 s on one H100.", "r²SCAN relaxation of the defect in the perfect supercell, with a search for lower electronic states, in our DFT code, 9 runs (576 atoms): 69 to 101 s each on one H100.", "HSE06 single point of the defect in the perfect supercell, with a search for lower electronic states, in our DFT code (576 atoms): 181 s on one H100.", "HSE06 single point of the host alone in the perfect supercell, with a search for lower electronic states, in our DFT code (576 atoms): 135 s on one H200.", "dielectric-dependent r²SCAN hybrid single point of the defect in the perfect supercell, with a search for lower electronic states, in our DFT code (576 atoms): 247 s on one H100.", "dielectric-dependent r²SCAN hybrid single point of the host alone in the perfect supercell, with a search for lower electronic states, in our DFT code (576 atoms): 201 s on one H200."]}